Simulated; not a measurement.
{"formula": "BaAl2Se4", "space_group": "Cccm", "property": "relaxed structure and formation energy", "method": {"name": "r²SCAN+rVV10", "program": "dft", "known_error": "On compounds with a large volume per atom in our tests, it missed measured formation enthalpies by 0.06 eV per atom and volumes by 1.7% on average. Its competing phases and elements may have used any of our builds. Put on one zero, their energies agreed within 0.13 meV per atom in nine of ten, but about one magnetic run in fifty ended in another state."}, "notes": ["A learned potential took the relaxation's first steps, and DFT finished it. No distortion of lower symmetry was looked for, except any that an order of spins or orbitals brings, so the crystal may be unstable against one.", "The hull is built from a list of measured and predicted phases of these elements, in the same method. Most of those were relaxed by a learned potential and then loosely by DFT, which in a few left the potential's cell as it was.", "A label such as Se1 counts that element's sites, in the structure's order.", "The formation energy is relative to bcc Ba, fcc Al and trigonal Se.", "The relaxed crystal is itself among the listed phases, one from the Materials Project.", "The gap in r²SCAN+rVV10 is typically 20 to 30% too narrow, by our tests."], "structure": {"cell": {"a": 6.192, "b": 11.353, "c": 11.385}, "sites": [["Ba", "4a", 0, 0, 0.25], ["Al", "8l", 0.0007, 0.2568, 0], ["Se", "8k", 0.25, 0.25, 0.1612], ["Se", "8l", 0.2404, 0.911, 0]], "relaxed_in": "r²SCAN+rVV10", "before_relaxation": {"source": "a calculated one from the Materials Project", "space_group": "Cccm", "cell": {"a": 6.206, "b": 11.5, "c": 11.551}, "sites": [["Ba", "4a", 0, 0, 0.25], ["Al", "8l", 0.0004, 0.2567, 0], ["Se", "8k", 0.25, 0.25, 0.1585], ["Se", "8l", 0.2397, 0.9088, 0]]}}, "values": {"formation_energy_eV_per_atom": -1.517, "energy_above_hull_meV_per_atom": 0, "cohesive_energy_eV_per_atom": 4.45, "band_gap_eV": 3.48, "gap_is_direct": false, "least_direct_gap_eV": 3.59, "density_g_per_cm3": 4.21, "volume_Å3_per_atom": 28.58, "magnetic_order": "none", "dimensions_of_bonding": 3, "is_polar": false, "nearest_neighbours_Å": {"Al–Se": 2.38, "Ba–Se": 3.37}, "neighbours": {"Ba": "8 Se (4 at 3.37 and 4 at 3.39 Å)", "Al": "4 Se (1 at 2.38, 2 at 2.40 and 1 at 2.42 Å) [AlSe₄ tetrahedron, angles 99 to 117°]", "Se1": "2 Al at 2.40 Å (80° apart) and 2 Ba at 3.39 Å", "Se2": "2 Al at 2.38 and 2.42 Å (81° apart) and 2 Ba at 3.37 Å"}, "shortest_distances_of_other_pairs_Å": {"Al–Al": 3.09}, "lowest_mixture_of_other_formulas": [{"formula": "BaAl4Se7", "space_group": "Pc", "share_of_atoms": 0.686, "formation_energy_eV_per_atom": -1.286, "structure_is_from": "the Materials Project"}, {"formula": "Ba3Al2Se6", "space_group": "C2/c", "share_of_atoms": 0.314, "formation_energy_eV_per_atom": -1.842, "structure_is_by_analogy": true}], "energy_above_that_mixture_meV_per_atom": -57}, "measured": ["Measured on BaAl2Se4 (P4/nnc): density 4.18 g/cm³ (directly measured density)."], "notes_on_the_results": {"notes": ["Through its 8 Se, Ba shares edges with 2 Ba and 4 Al, and corners with 4 Ba and 8 Al. Through its 4 Se, Al shares edges with 2 Ba and 2 Al, and corners with 4 Ba.", "Another structure of this formula, one built by analogy with a form of BaAl₂Te₄, in space group P4/nbm, lies 1 meV per atom above the crystal, which counts as a tie, and has nearly the same volume.", "No moments survive from a start with parallel spins.", "The band gap is indirect, from Γ to the zone-boundary point k = (0, 1, 0). The least direct gap lies at the zone-boundary point k = (0, 1, 0). Here k is in the reciprocal axes of the conventional cell."]}, "run_times": {"relaxation_and_ground_state": ["The learned potential PET-MAD, first guess at the structure, which DFT may not use (14 atoms): 12 s on 4 vCPUs (AMD EPYC).", "r²SCAN+rVV10 single point, 2 runs (14 atoms): 20 s (24 k-points, spin-polarised) and 20 s (108 k-points) on 4 vCPUs (AMD EPYC).", "r²SCAN+rVV10 relaxation (14 atoms, 24 k-points, 5 steps): 9 s on 16 vCPUs (AMD EPYC).", "r²SCAN+rVV10 single point with band energies (14 atoms, 24 k-points, bands at 50 k-points): 9 s on 16 vCPUs (AMD EPYC).", "r²SCAN+rVV10 single point with band energies (14 atoms, 24 k-points, bands at 14 k-points): 15 s on 4 vCPUs (AMD EPYC).", "Together these used 9.3 vCPU-minutes."]}}